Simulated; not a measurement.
{"formula": "Zr2TaZn", "space_group": "Pmmm", "property": "electric field gradients and quadrupole couplings", "method": {"name": "r²SCAN", "program": "dft", "known_error": "In our tests on 74 crystals, 83 quadrupole couplings of various elements lay typically 10% from the measured ones, and within 25% four times in five, though small ones can be far off."}, "notes": ["The gradients are for atoms at rest. Vzz is the tensor's principal value of largest size. A coupling is the size of eQVzz/h, for the isotope's tabulated quadrupole moment Q (Stone, IAEA, INDC(NDS)-0833, 2021).", "Spin–orbit coupling is left out, which can move the gradients at and beside Ta. In our tests it moved some heavy elements' by next to nothing, and Bi's in Bi₂Se₃ by over half."], "caution": "Some of these results are doubtful; see the notes after them.", "values": {"sites": {"Zr": {"Vzz_1e21_V_per_m2": 1.82, "asymmetry": 1.0, "isotope": "91Zr", "quadrupole_coupling_size_MHz": 7.75, "highest_NQR_line_MHz": 2.05}, "Ta": {"Vzz_1e21_V_per_m2": -17.6, "asymmetry": 0.83, "isotope": "181Ta", "quadrupole_coupling_size_MHz": 1346, "highest_NQR_line_MHz": 267}, "Zn": {"Vzz_1e21_V_per_m2": 4.24, "asymmetry": 0.6, "Vzz_axis": "along a (towards a neighbouring Zn)", "isotope": "67Zn", "quadrupole_coupling_size_MHz": 12.5, "highest_NQR_line_MHz": 3.54}}}, "structure": {"cell": {"a": 3.121, "b": 3.729, "c": 6.692}, "sites": [["Zr", "2q", 0, 0, 0.2564], ["Ta", "1f", 0.5, 0.5, 0], ["Zn", "1h", 0.5, 0.5, 0.5]], "relaxed_in": "r²SCAN", "starting_structure": "a calculated one from the Alexandria database"}, "ground_state": {"method": "r²SCAN", "program": "dft", "energy_above_hull_meV_per_atom": 81, "magnetic_order": "none"}, "notes_on_the_results": {"notes": ["At Zr and Ta, a coarser mesh of k-points may change the gradient by up to a quarter, or by 0.04 × 10²¹ V/m² where it is small.", "Where the asymmetry is near 1, Vzz's sign and axis say little."]}, "run_times": {"this_property": ["r²SCAN single point with electric field gradients, 2 runs (4 atoms): 7 s (4,752 k-points) and 19 s (12,600 k-points) on 16 vCPUs (AMD EPYC)."]}}